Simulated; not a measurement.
{"formula": "Ca3Au2Ge3", "space_group": "Cmcm", "property": "electric field gradients and quadrupole couplings", "method": {"name": "r²SCAN", "program": "dft", "known_error": "These runs use's own PAW data, which differ from the ground state's."}, "notes": ["The gradients are for atoms at rest. Vzz is the tensor's principal value of largest size. A coupling is the size of eQVzz/h, for the isotope's tabulated quadrupole moment Q (Stone, IAEA, INDC(NDS)-0833, 2021). A site's number counts its element's sites in the structure's order.", "Spin–orbit coupling is left out, which can move the gradients at and beside Au. In our tests it moved some heavy elements' by next to nothing, and Bi's in Bi₂Se₃ by over half."], "caution": "Some of these results are doubtful; see the notes after them.", "values": {"sites": {"Ca1": {"Vzz_1e21_V_per_m2": -0.41, "asymmetry": 0.21, "isotope": "43Ca", "quadrupole_coupling_size_MHz": 0.404, "highest_NQR_line_MHz": 0.086}, "Ca2": {"Vzz_1e21_V_per_m2": 0.68, "asymmetry": 0.07, "isotope": "43Ca", "quadrupole_coupling_size_MHz": 0.673, "highest_NQR_line_MHz": 0.144}, "Au": {"Vzz_1e21_V_per_m2": 29.6, "asymmetry": 0.26, "Vzz_axis": "at 89° to its shortest bond (to Ge)", "isotope": "197Au", "quadrupole_coupling_size_MHz": 392, "highest_NQR_line_MHz": 198}, "Ge1": {"Vzz_1e21_V_per_m2": 5.44, "asymmetry": 0.31, "isotope": "73Ge", "quadrupole_coupling_size_MHz": 25.8, "highest_NQR_line_MHz": 4.26}, "Ge2": {"Vzz_1e21_V_per_m2": 7.01, "asymmetry": 0.32, "isotope": "73Ge", "quadrupole_coupling_size_MHz": 33.2, "highest_NQR_line_MHz": 5.49}}}, "structure": {"cell": {"a": 4.447, "b": 10.701, "c": 14.859}, "sites": [["Ca", "4c", 0, 0.1225, 0.25], ["Ca", "8f", 0, 0.3978, 0.1097], ["Au", "8f", 0, 0.3107, 0.6041], ["Ge", "4c", 0, 0.8297, 0.25], ["Ge", "8f", 0, 0.1061, 0.0357]], "relaxed_in": "r²SCAN", "starting_structure": "a calculated one from the Alexandria database"}, "ground_state": {"method": "r²SCAN", "program": "dft", "energy_above_hull_meV_per_atom": 30, "magnetic_order": "none"}, "notes_on_the_results": {"notes": ["By Löwdin's projections in the DFT code, Au's d orbitals hold 9.58 electrons, and dxy + dx²−y² − (dxz + dyz)/2 − dz² is −0.04, with z along the axis of Vzz. These counts move charge from anions to cations, so they compare only between sites with like neighbours, and to about 0.03 electron. A positive imbalance makes Vzz more positive, but uneven p orbitals, which aren't counted, often outweigh it.", "The gradient at Au is less sure than the known error says. Those of linear gold(I) were 11 to 38% too small, and those of square-planar gold(III) up to 1.9 mm/s off, most of all where the measured one is near zero.", "At Ca1, Ca2, Ge1 and Ge2, a coarser mesh of k-points may change the gradient by up to a quarter, or by 0.04 × 10²¹ V/m² where it is small."]}, "run_times": {"this_property": ["r²SCAN single point with electric field gradients (16 atoms, 648 k-points): 3.3 min on 4 vCPUs (Intel Xeon).", "r²SCAN single point with electric field gradients on a coarser k-mesh as a check (16 atoms, 288 k-points): 2.0 min on 4 vCPUs (Intel Xeon).", "r²SCAN single point (16 atoms, 288 k-points): 13 s on 16 vCPUs (AMD EPYC).", "Together these used 24 vCPU-minutes."]}}